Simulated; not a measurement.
{"formula": "LuOAt", "space_group": "P4/nmm", "property": "one free layer's structure and bands, and the energy to peel it off the crystal", "method": {"name": "r²SCAN+rVV10, with HSE06 for the gap that is marked so", "program": "dft", "known_error": "In our tests its exfoliation energies lay within the wide scatter of measurements for three crystals and 35% under the one measurement for a fourth, the gaps of 11 monolayers were on average a fifth narrower than tunnelling spectra give on a substrate (which itself narrows them), and the ionisation energies of three dichalcogenides were within 0.15 eV of the usual values on a substrate, so that with the narrow gaps their affinities came out 0.4 to 0.6 eV too large, while wide-gap BN's ionisation energy was 1.5 eV too small. Those tests were all without HSE06."}, "notes": ["The layer's other figures leave out spin–orbit coupling.", "The layer was relaxed with about 14 Å of vacuum between its images, keeping its symmetry, and wasn't tested for distortions or unstable vibrations. Its cell is converged to about 0.3% by its stress, with any steps made between relaxations in fixed cells.", "The space group and the ground state are the bulk crystal's, as are the sizes of the errors in the later notes, though their warnings about the method hold for the layer too.", "The remaining notes are on the crystal's structure and ground state.", "Nearly all the compounds of At from which the hull is built are copies of like elements' compounds, so a missing competing phase is likelier than usual.", "Spin–orbit coupling, left out unless a result names it, is strong in At. In our r²SCAN tests it raised four astatides' formation energies by 0.2 eV per At atom, lowered KAtF₄'s by as much, and narrowed the astatides' gaps by up to 0.9 eV.", "The gap in r²SCAN+rVV10 is typically 20 to 30% too narrow, by our tests.", "With spin–orbit coupling a gap in r²SCAN+rVV10 is usually too narrow, so it needn't be nearer the real one than the gap without."], "caution": "Some of these results are doubtful; see the notes after them.", "values": {"exfoliation_energy_meV_per_Å2": 17.9, "exfoliation_energy_meV_per_atom": 45, "layer_band_gap_eV": 2.98, "layer_gap_is_direct": false, "layer_least_direct_gap_eV": 3.48, "layer_valence_top_at": "a point 0.9 of the way from Γ to X", "layer_conduction_bottom_at": "M", "layer_band_gap_hse06_eV": 3.43, "layer_band_gap_with_spin_orbit_eV": 2.48, "layer_ionisation_energy_eV": 5.6, "layer_electron_affinity_eV": 2.62, "layer_magnetic_order": "none", "layer_thickness_between_outermost_nuclei_Å": 6.06, "layer_strain_when_freed_percent": 0.0, "layer_spacing_in_the_crystal_Å": 9.43, "shortest_contact_between_layers_Å": 4.35}, "structure": {"free_layer": {"layer_group_in_its_standard_setting": "p4/nmm", "cell": {"a": 3.887, "b": 3.887, "gamma": 90.0}, "columns": ["element", "x", "y", "height_Å"], "atoms": [["Lu", 0.5, 0.5, -1.04], ["Lu", 0.0, 0.0, 1.04], ["O", 0.0, 0.5, 0.0], ["O", 0.5, 0.0, 0.0], ["At", 0.0, 0.0, -3.028], ["At", 0.5, 0.5, 3.028]], "relaxed_in": "r²SCAN+rVV10"}, "bulk_crystal": {"origin_choice": 2, "cell": {"a": 3.887, "c": 9.427}, "sites": [["Lu", "2c", 0.25, 0.25, 0.1103], ["O", "2a", 0.75, 0.25, 0], ["At", "2c", 0.25, 0.25, 0.6788]], "relaxed_in": "r²SCAN+rVV10", "starting_structure": "a guess, made by putting other elements into another crystal's structure, with its cell estimated from like compounds, by learned potentials and a fit to DFT's volumes"}}, "ground_state": {"method": "r²SCAN+rVV10", "program": "dft", "energy_above_hull_meV_per_atom": 0, "magnetic_order": "none"}, "notes_on_the_results": {"notes": ["Where the edges lie is less sure than the gap, since other valleys may come close.", "In HSE06, by the DFT code, at the same positions and without spin–orbit coupling, the layer's gap is 3.43 eV, indirect by 0.44 eV. The crystal's gap in HSE06 is 3.36 eV.", "In the DFT code's r²SCAN+rVV10, the layer's gap is 2.48 eV with spin–orbit coupling and 2.98 eV without.", "The shortest contact between the crystal's layers is At–At, which may be partly a chemical bond, unlike those in the van der Waals crystals of our tests."]}, "run_times": {"this_property": ["r²SCAN+rVV10 single point, 4 runs (6 atoms): from 10 s to 17 s (both of those: 108 k-points) on 4 vCPUs (Intel Xeon), summing to 54 s.", "r²SCAN+rVV10 relaxation in a fixed cell, 2 runs (6 atoms, 36 k-points, cell with vacuum): 22 s (4 steps) and 27 s (2 steps) on 4 vCPUs.", "r²SCAN+rVV10 single point with band energies, 6 runs (6 atoms, 36 k-points): from 19 s (bands at 16 k-points, cell with vacuum) to 32 s (bands at 48 k-points) on 4 vCPUs (Intel Xeon), summing to 2.4 min.", "HSE06 single point with band energies, 2 runs (6 atoms): 28 s (36 k-points, bands at 2 k-points) and 56 s (72 k-points, bands at 5 k-points) on 16 vCPUs (Intel Xeon).", "r²SCAN+rVV10+SOC single point with band energies, 2 runs (6 atoms, 25 k-points, cell with vacuum): 24 s (bands at 13 k-points) and 5.0 min (with a search for the band edges over many further k-points) on 16 vCPUs (Intel Xeon).", "Together these used 2.1 vCPU-hours."]}}